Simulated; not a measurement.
{"formula": "Ca3Au4", "space_group": "R-3", "property": "Mössbauer parameters", "of": {"nucleus": "197Au"}, "method": {"name": "r²SCAN", "program": "dft", "known_error": "Those of linear gold(I) were 11 to 38% too small, and those of square-planar gold(III) up to 1.9 mm/s off, most of all where the measured one is near zero."}, "notes": ["Spin–orbit coupling is left out, which can move the gradients at and beside Au. In our tests it moved some heavy elements' by next to nothing, and Bi's in Bi₂Se₃ by over half.", "The line was fitted to shifts from −1.47 to +2.45 mm/s, so one outside that range may be further off."], "structure": {"cell": {"a": 13.765, "c": 5.934}, "sites": [["Ca", "18f", 0.0456, 0.2089, 0.2375], ["Au", "3a", 0, 0, 0], ["Au", "3b", 0, 0, 0.5], ["Au", "18f", 0.0544, 0.444, 0.39]], "relaxed_in": "r²SCAN", "starting_structure": "a calculated one from the Materials Project"}, "values": {"sites": {"Au1": {"isomer_shift_mm_per_s": null, "quadrupole_splitting_mm_per_s": -3.06, "Vzz_1e21_V_per_m2": -28.9, "asymmetry": 0, "Vzz_axis": "along c (towards a neighbouring Au)"}, "Au2": {"isomer_shift_mm_per_s": null, "quadrupole_splitting_mm_per_s": -2.69, "Vzz_1e21_V_per_m2": -25.4, "asymmetry": 0, "Vzz_axis": "along c (towards a neighbouring Au)"}, "Au3": {"isomer_shift_mm_per_s": null, "quadrupole_splitting_mm_per_s": 1.42, "Vzz_1e21_V_per_m2": 12.8, "asymmetry": 0.5, "Vzz_axis": "towards a neighbouring Ca"}}}, "ground_state": {"method": "r²SCAN", "program": "dft", "energy_above_hull_meV_per_atom": 2, "magnetic_order": "none"}, "notes_on_the_results": {"notes": ["The parameters are for atoms at rest. Velocities are for the γ ray of 77.3 keV. The splitting has the sign of eQVzz, for the ground level's tabulated quadrupole moment Q of +547 mb (Stone, IAEA, INDC(NDS)-0833, 2021). A site's number counts its element's sites in the structure's order.", "At Au1 the isomer shift comes out as +7.49 mm/s.", "At Au2 the isomer shift comes out as +6.35 mm/s.", "At Au3 the isomer shift comes out as +5.99 mm/s.", "By Löwdin's projections in the DFT code, Au1's d orbitals hold 9.70 electrons, and dxy + dx²−y² − (dxz + dyz)/2 − dz² is +0.01, with z along the axis of Vzz; Au2's d orbitals hold 9.72 electrons, and dxy + dx²−y² − (dxz + dyz)/2 − dz² is +0.02, with z along the axis of Vzz; Au3's d orbitals hold 9.73 electrons, and dxy + dx²−y² − (dxz + dyz)/2 − dz² is +0.01, with z along the axis of Vzz. These counts move charge from anions to cations, so they compare only between sites with like neighbours, and to about 0.03 electron. A positive imbalance makes Vzz more positive, but uneven p orbitals, which aren't counted, often outweigh it.", "The isomer shift is against a source in Pt, from the density at the nucleus by a straight line that is fitted to the measured shifts of 12 sites. It misses those by nearly a fifth of their range, so the shift isn't given as a value."]}, "run_times": {"this_property": ["r²SCAN single point with electric field gradients (14 atoms, 625 k-points): 1.7 min on 4 vCPUs (Intel Xeon).", "r²SCAN single point with electric field gradients on a coarser k-mesh as a check (14 atoms, 320 k-points): 74 s on 4 vCPUs (Intel Xeon).", "r²SCAN single point (14 atoms, 320 k-points): 19 s on 16 vCPUs (AMD EPYC).", "Together these used 17 vCPU-minutes."]}}